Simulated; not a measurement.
{"formula": "C6H11NO3", "space_group": "P2_1", "property": "band gap", "method": {"name": "HSE06, without phonons or spin–orbit coupling, but for the values that name the coupling", "program": "dft", "known_error": "In our tests on crystals of molecules or rare-gas atoms, HSE06's gap was 2 to 4.6 eV narrower than our G₀W₀'s and 3.8 narrower than one measured band gap, though 0.3 above one edge of absorption."}, "notes": ["HSE06's band edges were sought on its k-mesh, at points where the ground state's bands lie at or near their edges, and where its own levels pointed to a narrower gap. So a place that symmetry doesn't fix is usually taken from those bands, and is only rough.", "Coordinates of k are in the reciprocal axes of the conventional cell."], "caution": "The crystal's structure or ground state is in some doubt; see the notes after the results.", "structure": {"cell": {"a": 6.528, "b": 5.703, "c": 8.787, "beta": 100.2}, "sites": [["C", "2a", 0.0588, 0, 0.3383], ["C", "2a", 0.0632, 0.8279, 0.8565], ["C", "2a", 0.1234, 0.6209, 0.7641], ["C", "2a", 0.2738, 0.9463, 0.9138], ["C", "2a", 0.3878, 0.5712, 0.5937], ["C", "2a", 0.4005, 0.8982, 0.7859], ["H", "2a", -0.0107, 0.7746, 0.953], ["H", "2a", 0.0403, 0.447, 0.2191], ["H", "2a", 0.1829, 0.8472, 0.5883], ["H", "2a", 0.2152, 0.4938, 0.8409], ["H", "2a", 0.2571, 0.1352, 0.9296], ["H", "2a", 0.2771, 0.4674, 0.514], ["H", "2a", 0.2854, 0.8464, 0.1277], ["H", "2a", 0.4336, 0.054, 0.723], ["H", "2a", 0.4873, 0.6708, 0.5303], ["H", "2a", 0.4836, 0.4616, 0.6793], ["H", "2a", 0.455, 0.3089, 0.1658], ["O", "2a", 0.1027, 0.0679, 0.4765], ["O", "2a", 0.1515, 0.8461, 0.2748], ["O", "2a", 0.3792, 0.841, 0.0514], ["N", "2a", 0.2689, 0.7363, 0.6738]], "relaxed_in": "r²SCAN+rVV10", "starting_structure": "a measured one from the Crystallography Open Database"}, "values": {"band_gap_eV": 6.95, "gap_type": "indirect", "valence_top_at": "Γ", "conduction_bottom_at": "near k = (0.43, 0, 0.21)", "least_direct_gap_eV": 7.02, "least_direct_gap_at": "Γ", "band_gap_with_spin_orbit_eV": 6.94}, "ground_state": {"method": "r²SCAN+rVV10", "program": "dft", "energy_above_hull_meV_per_atom": 147, "band_gap_eV": 5.64, "magnetic_order": "none"}, "notes_on_the_results": {"notes": ["The gap with spin–orbit coupling is HSE06's, less the 0.01 eV that the coupling takes from the gap in r²SCAN on this structure.", "The remaining notes are on the crystal's structure and ground state.", "Learned potentials relaxed some other structures of this formula and put them higher, and DFT didn't calculate them, so one may still be lower."]}, "run_times": {"this_property": ["HSE06 single point with band energies (42 atoms, 18 k-points, bands at 9 k-points): 32 s on 16 vCPUs (Intel Xeon 6975P-C).", "r²SCAN single point (42 atoms, 36 k-points): 17 s on 4 vCPUs (Intel Xeon 6975P-C).", "r²SCAN single point (42 atoms, 120 k-points): 14 s on 16 vCPUs (AMD EPYC).", "r²SCAN single point with band energies, 2 runs (42 atoms, 36 k-points): 14 s (bands at 33 k-points) and 20 s (bands at 92 k-points) on 16 vCPUs (AMD EPYC).", "r²SCAN+SOC single point with band energies (42 atoms, 36 k-points, with a search for the band edges over many further k-points): 73 s on 16 vCPUs (AMD EPYC).", "Together these used 42 vCPU-minutes.", "Of these, the runs added for a study of the band edges with spin–orbit coupling (methods run: r²SCAN, r²SCAN+SOC) used 33 vCPU-minutes.", "A calculation may also rest on runs that weren't added for it."]}}